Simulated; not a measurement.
{"formula": "AsCl5", "space_group": "Pmmn", "property": "electric field gradients and quadrupole couplings", "method": {"name": "r²SCAN+rVV10", "program": "dft", "known_error": "In our tests on 74 crystals, 83 quadrupole couplings of various elements lay typically 10% from the measured ones, and within 25% four times in five, though small ones can be far off."}, "notes": ["The gradients are for atoms at rest. Vzz is the tensor's principal value of largest size. A coupling is the size of eQVzz/h, for the isotope's tabulated quadrupole moment Q (Stone, IAEA, INDC(NDS)-0833, 2021). A site's number counts its element's sites in the structure's order.", "The remaining notes are on the crystal's structure and ground state.", "A real form can lie above another if it is made at high pressure or temperature. DFT can also misrank two forms, as r²SCAN puts rutile above anatase, and hcp Co above bcc."], "caution": "The crystal's structure or ground state is in some doubt; see the notes after the results.", "values": {"sites": {"As": {"Vzz_1e21_V_per_m2": -2.52, "asymmetry": 0.56, "isotope": "75As", "quadrupole_coupling_size_MHz": 18.9, "highest_NQR_line_MHz": 9.93}, "Cl1": {"Vzz_1e21_V_per_m2": 35.1, "asymmetry": 0.25, "Vzz_axis": "along c (towards a neighbouring As)", "isotope": "35Cl", "quadrupole_coupling_size_MHz": 69.3, "highest_NQR_line_MHz": 35.0}, "Cl2": {"Vzz_1e21_V_per_m2": 31.0, "asymmetry": 0.01, "Vzz_axis": "along b (towards a neighbouring As)", "isotope": "35Cl", "quadrupole_coupling_size_MHz": 61.3, "highest_NQR_line_MHz": 30.6}, "Cl3": {"Vzz_1e21_V_per_m2": 34.6, "asymmetry": 0.26, "Vzz_axis": "towards a neighbouring As", "isotope": "35Cl", "quadrupole_coupling_size_MHz": 68.3, "highest_NQR_line_MHz": 34.6}}}, "structure": {"origin_choice": 2, "cell": {"a": 7.006, "b": 7.59, "c": 6.176}, "sites": [["As", "2a", 0.25, 0.25, 0.167], ["Cl", "2a", 0.25, 0.25, 0.8197], ["Cl", "4e", 0.25, 0.5452, 0.1657], ["Cl", "4f", 0.5122, 0.25, 0.3486]], "relaxed_in": "r²SCAN+rVV10", "starting_structure": "a measured one from the Crystallography Open Database"}, "ground_state": {"method": "r²SCAN+rVV10", "program": "dft", "energy_above_hull_meV_per_atom": 20, "magnetic_order": "none"}, "notes_on_the_results": {"notes": ["By Löwdin's projections, Cl1's p orbital along the axis of Vzz holds 1.35 electrons, and the two across it 1.93 each on average; Cl2's p orbital along the axis of Vzz holds 1.42 electrons, and the two across it 1.96 each on average; Cl3's p orbital along the axis of Vzz holds 1.36 electrons, and the two across it 1.93 each on average. These counts move charge from anions to cations, so they compare only between sites with like neighbours, and to about 0.03 electron. In our tests such counts followed large changes of a gradient, but not always those of about 10%.", "The remaining notes are on the crystal's structure and ground state.", "Another structure of this formula, one built by analogy with a form of PCl₅, in space group P4/n, made of separate AsCl₄ and AsCl₆ groups, lies 6 meV per atom below the crystal.", "In our tests on crystals of molecules, so narrow a gap in r²SCAN+rVV10 was typically 25 to 40% narrower than HSE06's, which may itself be too narrow."]}, "run_times": {"this_property": ["r²SCAN+rVV10 single point with electric field gradients (12 atoms, 120 k-points): 17 s on 4 vCPUs (AMD EPYC).", "r²SCAN+rVV10 single point (12 atoms, 120 k-points): 23 s on 4 vCPUs (AMD EPYC).", "Together these used 2.7 vCPU-minutes."]}}